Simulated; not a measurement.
{"formula": "Mg6HfS8", "space_group": "Fm-3m", "property": "Seebeck coefficient against doping and temperature", "of": {"carriers": "electrons"}, "method": {"name": "Boltzmann equation at a constant relaxation time, on r²SCAN's bands with spin–orbit coupling", "program": "The DFT code and BoltzTraP2 26.3.1", "known_error": "In our only tests with gaps over 1 eV in r²SCAN, on three oxides and TiCoSb, whose gaps reach 2.2 eV, it fell short of all 14 measured coefficients, typically by a third."}, "notes": ["BoltzTraP2 interpolated the bands from 69 k-points that symmetry leaves distinct, and misses further points near the edges by about 1 meV.", "Each mass is that of one parabolic band with as many electrons and the same conductivity or Seebeck coefficient.", "While one sign of carrier conducts, the coefficient depends on how the relaxation time changes with energy, and not on its length. The second set of values has scattering in proportion to the density of states, which in doped crystals missed measurements by more, nearly always falling short, and sometimes had the wrong sign.", "The highest power factor is sought among the dopings of 10¹⁷ to 10²¹ per cm³ that give the coefficient the carriers' own sign, and leave the Fermi level within 0.5 eV of the gap.", "Doping only moves the Fermi level in the static crystal's bands, which is crude at 10²¹ per cm³. Phonon drag and polarons are left out, and whether the crystal can be so doped or so heated isn't calculated.", "The remaining notes are on the crystal's structure and ground state.", "The gap in r²SCAN is typically 20 to 30% too narrow, by our tests."], "values": {"net_doping_per_cm3": [1e+18, 1e+19, 1e+20, 1e+21], "seebeck_coefficient_microvolt_per_K": {"300 K": [-667, -469, -272, -86], "600 K": [-728, -529, -331, -135], "900 K": [-760, -562, -363, -166]}, "seebeck_coefficient_with_scattering_by_density_of_states_microvolt_per_K": {"300 K": [-627, -430, -242, -73], "600 K": [-703, -505, -307, -113], "900 K": [-737, -539, -340, -143]}, "conductivity_over_relaxation_time_1e18_per_ohm_m_s": {"300 K": [0.028, 0.28, 2.8, 25], "600 K": [0.025, 0.25, 2.4, 22], "900 K": [0.021, 0.21, 2.1, 19]}, "fermi_level_above_the_conduction_band_bottom_eV": {"300 K": [-0.13, -0.07, -0.01, 0.09], "600 K": [-0.32, -0.2, -0.08, 0.07], "900 K": [-0.53, -0.35, -0.17, 0.04]}, "conductivity_mass_in_electron_masses": {"300 K": [1.0, 1.0, 1.0, 1.1], "600 K": [1.1, 1.1, 1.2, 1.3], "900 K": [1.3, 1.3, 1.4, 1.5]}, "seebeck_mass_in_electron_masses": {"300 K": [3.8, 3.8, 3.8, 3.0], "600 K": [3.1, 3.1, 3.0, 2.6], "900 K": [2.6, 2.6, 2.6, 2.4]}, "highest_power_factor_over_relaxation_time_1e10_W_per_m_K2_s": {"300 K": 26, "600 K": 44, "900 K": 53}, "doping_at_that_power_factor_per_cm3": {"300 K": 3e+20, "600 K": 6e+20, "900 K": 8e+20}, "seebeck_coefficient_at_that_power_factor_microvolt_per_K": {"300 K": -169, "600 K": -180, "900 K": -185}, "gap_of_these_bands_eV": 2.71}, "structure": {"cell": {"a": 10.428}, "sites": [["Mg", "24d", 0, 0.25, 0.25], ["Hf", "4a", 0, 0, 0], ["S", "8c", 0.25, 0.25, 0.25], ["S", "24e", 0.2441, 0, 0]], "relaxed_in": "r²SCAN", "starting_structure": "a calculated one, made by putting other elements into a structure from the Materials Project or the Crystallography Open Database and relaxing it with the learned potential PET-OMat"}, "ground_state": {"method": "r²SCAN", "program": "dft", "energy_above_hull_meV_per_atom": 10, "magnetic_order": "none"}, "notes_on_the_results": {"notes": ["The bands have a gap of 2.71 eV, against a gap of 2.78 eV without spin–orbit coupling.", "Within 0.3 eV of their bottom, the conduction bands have minima at Γ (one valley, shared by 2 bands) and at Γ (one valley, 0.19 eV higher)."]}, "run_times": {"this_property": ["r²SCAN+SOC single point with band energies, 3 runs (15 atoms, 3×3×3 k-mesh): from 7 s (bands at 10 k-points) to 59 s (bands at 59 k-points) on 16 vCPUs, summing to 76 s.", "BoltzTraP2, band interpolation and Boltzmann transport (15 atoms, 14 bands, 69 irreducible k-points): 4 s on 4 vCPUs (Intel Xeon).", "BoltzTraP2, band interpolation and search for valleys (15 atoms, 14 bands, 69 irreducible k-points): 2 s on 4 vCPUs (Intel Xeon).", "Together these used 21 vCPU-minutes."]}}